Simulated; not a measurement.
{"formula": "Na2Tl", "space_group": "C222_1", "property": "optical response and colour of a metal", "method": {"name": "r²SCAN", "program": "dft", "known_error": "In our tests on 21 metals, its reflectance near 633 nm missed the measured one by 4 percentage points in the median, but by 19 to 28 in copper, TiN and AuAl₂, and in an earlier test by 38 in VN."}, "notes": ["The spectrum is that of independent particles, without local fields or spin–orbit coupling. The free electrons' damping isn't calculated, but taken as 0.1 eV. The transitions between bands are smeared by 0.1 eV, and their lifetimes, which would smooth peaks and dips, are left out.", "A reflectance is a flat surface's at normal incidence, and the colour is that of its mirror reflection in daylight. They and ε are means over polarisations. The film is free-standing and has that mean ε, and the sunlight is AM1.5G. The sphere is far smaller than the wavelength, and a value for a range is a mean over photon energy. The dip is the lowest clear local minimum from 390 to 750 nm, and its place is only rough."], "caution": "Some of these results are doubtful; see the notes after them.", "values": {"unscreened_plasma_energy_of_free_electrons_eV": null, "polarisation_of_plasmon_and_onset": "none, as they are those of the mean ε", "lowest_plasmon_eV": null, "interband_onset_eV": null, "reflectance_percent": {"450 nm": 69, "550 nm": 67, "633 nm": 66, "650 nm": 65}, "permittivity_at_633_nm": {"ε1": -11, "ε2": 19}, "dip_in_reflectance": {"wavelength_nm": 740, "reflectance_percent": 64}, "interband_ε2": {"0.5 eV": 54, "0.75 eV": 66, "1 eV": 45, "1.25 eV": 39, "1.5 eV": 26, "2 eV": 18, "3 eV": 5.3, "5 eV": 1.1}, "plasmonic_quality_−ε1/ε2_at_633_nm": 0.57, "colour_CIELAB": {"L*": 86, "a*": 0, "b*": -1, "C*": 1}, "sunlight_absorbed_by_an_opaque_piece_percent": 33, "daylight_through_a_10_nm_film_percent": 27, "width_of_hyperbolic_range_eV": 0.0, "absorption_of_a_small_sphere_in_water_um2_per_um3": {"400 to 700 nm": 20, "700 to 1350 nm": 4.6}, "mean_interband_ε2_from_800_to_2500_nm": 47}, "structure": {"cell": {"a": 8.842, "b": 13.895, "c": 11.608}, "sites": [["Na", "4a", 0.0933, 0, 0], ["Na", "4b", 0, 0.5689, 0.25], ["Na", "8c", 0.0876, 0.3654, 0.4174], ["Na", "8c", 0.1995, 0.2038, 0.1707], ["Na", "8c", 0.2196, 0.1225, 0.4585], ["Tl", "8c", 0.0492, 0.2161, 0.8833], ["Tl", "8c", 0.1784, 0.0483, 0.7233]], "relaxed_in": "r²SCAN", "starting_structure": "a measured one from the Crystallography Open Database"}, "ground_state": {"method": "r²SCAN", "program": "dft", "energy_above_hull_meV_per_atom": 0, "magnetic_order": "none"}, "notes_on_the_results": {"notes": ["In this method it is a semimetal, whose few free carriers depend on how the Fermi level is smeared. Their plasma energy comes out about 1.1 eV (1.2 along a, 1.0 along b and 1.1 along c), which is too rough to count as a value, and the plasmon gets none either.", "Up to 8 eV, the mean ε₂ of the transitions between bands has local peaks of 67 at 0.7 eV and 1.2 at 6.4 eV. It is already over 1 at 0.3 eV, the lowest energy that is looked at, so no onset is given.", "At 633 nm, depending on the polarisation, it reflects 64% along a, 66% along b and 67% along c, a contrast of 3 points.", "Between 0.5 and 5 eV, a small sphere of it in water absorbs with its most prominent peak at 4.40 eV, where its cross-section for each volume is 250 μm² per μm³ and ε is −3.1 + 1.6i for the polarisation that absorbs most. The sphere's plasmon needs ε₁ near −3.5 and a small ε₂.", "From 0.80 eV to 1.23 eV, ε₁ is negative for one polarisation and positive for another. But to count as hyperbolic it has to be larger in size than ε₂ in both, and no such range is 0.05 eV wide. Within that stretch it comes nearest at 1.00 eV, where ε is −13 + 50i along a, 8.2 + 44i along b and 7.2 + 43i along c."]}, "run_times": {"this_property": ["r²SCAN single point with independent-particle optics (24 atoms, 96 k-points, 48-point k-mesh for the optics, 317 bands, k·p interpolation between the k-points): 92 s on 16 vCPUs (AMD EPYC)."]}}